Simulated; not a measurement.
{"formula": "LaTaS4", "space_group": "I4_1/amd", "property": "relaxed structure and formation energy", "method": {"name": "r²SCAN+rVV10", "program": "dft", "known_error": "On compounds with a large volume per atom in our tests, it missed measured formation enthalpies by 0.06 eV per atom and volumes by 1.7% on average. Its competing phases and elements may have used any of our builds. Put on one zero, their energies agreed within 0.13 meV per atom in nine of ten, but about one magnetic run in fifty ended in another state."}, "notes": ["A learned potential took the relaxation's first steps, and DFT finished it. No distortion of lower symmetry was looked for, except any that an order of spins or orbitals brings, so the crystal may be unstable against one.", "The values with spin–orbit coupling rest on a further run, with no atom moved. All the others leave it out.", "The hull is built from a list of measured and predicted phases of these elements, in the same method. Most of those were relaxed by a learned potential and then loosely by DFT, which in a few left the potential's cell as it was.", "In our tests the cohesive energies of 22 transition metals missed by 0.4 eV per atom on average, and a compound carries its elements' errors in proportion.", "Our list of phases has no other structure of this formula, so none was compared.", "The gap in r²SCAN+rVV10 is typically 20 to 30% too narrow, by our tests."], "structure": {"origin_choice": 2, "cell": {"a": 9.308, "c": 7.774}, "sites": [["La", "4a", 0, 0.75, 0.125], ["Ta", "4b", 0, 0.25, 0.375], ["S", "16h", 0, 0.0616, 0.1924]], "relaxed_in": "r²SCAN+rVV10", "before_relaxation": {"source": "a calculated one from the Alexandria database", "space_group": "I4_1/amd", "origin_choice": 2, "cell": {"a": 9.413, "c": 7.777}, "sites": [["La", "4a", 0, 0.75, 0.125], ["Ta", "4b", 0, 0.25, 0.375], ["S", "16h", 0, 0.0628, 0.1906]]}}, "values": {"formation_energy_eV_per_atom": -1.628, "energy_above_hull_meV_per_atom": 68, "cohesive_energy_eV_per_atom": 5.77, "band_gap_eV": 1.94, "gap_is_direct": false, "least_direct_gap_eV": 2.02, "density_g_per_cm3": 4.42, "volume_Å3_per_atom": 28.07, "magnetic_order": "none", "formation_energy_with_spin_orbit_eV_per_atom": -1.627, "band_gap_with_spin_orbit_eV": 1.95, "least_direct_gap_with_spin_orbit_eV": 2.02, "dimensions_of_bonding": 3, "is_polar": false, "nearest_neighbours_Å": {"Ta–S": 2.26, "La–S": 2.95}, "neighbours": {"La": "8 S (4 at 2.95 and 4 at 3.03 Å)", "Ta": "4 S at 2.26 Å [TaS₄ tetrahedron, angles 102 to 113°]", "S": "1 Ta at 2.26 Å and 2 La at 2.95 and 3.03 Å"}, "shortest_distances_of_other_pairs_Å": {"La–Ta": 3.89}, "lowest_mixture_of_other_formulas": [{"formula": "LaS2", "space_group": "Pnma", "share_of_atoms": 0.5, "formation_energy_eV_per_atom": -2.184, "structure_is_from": "the Materials Project"}, {"formula": "TaS2", "space_group": "P6_3/mmc", "share_of_atoms": 0.5, "formation_energy_eV_per_atom": -1.209, "structure_is_from": "the Materials Project"}], "energy_above_that_mixture_meV_per_atom": 68}, "notes_on_the_results": {"notes": ["Through its 8 S, La shares edges with 4 La and 2 Ta, and corners with 4 Ta. Through its 4 S, Ta shares edges with 2 La, and corners with 4 La.", "The formation energy is relative to double hcp La, bcc Ta and orthorhombic S₈.", "No moments survive from a start with parallel spins.", "The band gap is indirect, from a point near k = (0, 0, 0.34) to Γ. At their nearest, the two edges' k-points lie 0.27 Å⁻¹ apart. The least direct gap lies at Γ. Here k is in the reciprocal axes of the conventional cell."]}, "run_times": {"relaxation_and_ground_state": ["The learned potential PET-MAD, first guess at the structure, which DFT may not use (12 atoms): 16 s on 4 vCPUs (Intel Xeon).", "r²SCAN+rVV10 single point, 3 runs (12 atoms): from 8 s (3×3×3 k-mesh) to 13 s (3×3×3 k-mesh, spin-polarised) on 4 vCPUs (AMD EPYC), summing to 30 s.", "r²SCAN+rVV10 relaxation (12 atoms, 3×3×3 k-mesh, 6 steps): 11 s on 4 vCPUs (AMD EPYC).", "r²SCAN+rVV10 single point with band energies (12 atoms, 3×3×3 k-mesh, bands at 37 k-points): 10 s on 16 vCPUs (AMD EPYC).", "r²SCAN+rVV10 single point with band energies (12 atoms, 3×3×3 k-mesh, bands at 9 k-points): 12 s on 4 vCPUs (AMD EPYC).", "r²SCAN+rVV10+SOC single point with band energies (12 atoms, 3×3×3 k-mesh, bands at 10 k-points): 10 s on 16 vCPUs (AMD EPYC).", "Together these used 9.9 vCPU-minutes."]}}